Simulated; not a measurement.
{"formula": "Y4GeSe3", "space_group": "I4/mmm", "property": "Bader charges", "method": {"name": "r²SCAN, with Bader's analysis of the density", "program": "our DFT code", "known_error": "In our tests on over 100 crystals, our DFT code's and VASP's mean charges of an element differed by 0.01 e in the median, and by about 0.3 e at most, in perchlorates, where our DFT code's match a calculation with all the electrons."}, "notes": ["A Bader charge is not an oxidation state: in a salt it's usually smaller, and in an alloy it also counts how the atoms share the space.", "Our own script averages the atoms' charges, and gives any maximum of the density on a bond between two like atoms of a non-metal or metalloid to those atoms.", "Electrons between the atoms, as in an electride, count as an atom's unless the density has a maximum there."], "structure": {"cell": {"a": 5.786, "c": 11.654}, "sites": [["Y", "4c", 0, 0.5, 0], ["Y", "4e", 0, 0, 0.2416], ["Ge", "2a", 0, 0, 0], ["Se", "2b", 0, 0, 0.5], ["Se", "4d", 0, 0.5, 0.25]], "relaxed_in": "r²SCAN", "starting_structure": "a calculated one from the Alexandria database"}, "values": {"mean_charges_e": {"Y": 1.73, "Ge": -2.16, "Se": -1.59}, "mean_basin_volumes_Å3": {"Y": 16.1, "Ge": 34.9, "Se": 31.9}}, "ground_state": {"method": "r²SCAN", "program": "our DFT code", "energy_above_hull_meV_per_atom": 0, "magnetic_order": "none"}, "run_times": {"this_property": ["Our DFT code, r²SCAN single point with Bader charges (8 atoms, 432 k-points): 18 s on 4 vCPUs (AMD EPYC)."]}}